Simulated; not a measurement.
{"property": "core-level binding energies and their shifts (XPS)", "surface": "hydroxylated monoclinic HfO₂(-111), with 2.3 terminal OH, 2.3 bridging OH and 2.3 H₂O per nm²", "species": "What this step leaves on the surface.", "step": "First ligand exchange, on hydroxylated monoclinic HfO₂(-111), with 2.3 terminal OH, 2.3 bridging OH and 2.3 H₂O per nm²: Sn(NMe₂)₄ binds at O–H and loses NMe₂ as HNMe₂", "equation": "O–H* + Sn(NMe₂)₄ → O–Sn(NMe₂)₃* + HNMe₂", "notation": "A star marks what is bound to the surface. NMe₂ is dimethylamido.", "molecules": ["Sn(NMe₂)₄, tetrakis(dimethylamido)tin (TDMASn)", "HNMe₂, dimethylamine"], "structure_from": "r²SCAN+rVV10 in our DFT code relaxed it, after a search with a learned potential. Nothing here shows that the step occurs, and the product may have lower forms.", "series": ["Core levels after a step on several surfaces: Sn(NMe₂)₄ binds at X–H and loses NMe₂ as HNMe₂, changing the surface", "Core levels after a step on hydroxylated monoclinic HfO₂(-111), with 2.3 terminal OH, 2.3 bridging OH and 2.3 H₂O per nm²: M(NMe₂)₄ binds at O–H and loses NMe₂ as HNMe₂, changing the central atom M"], "slab": "The slab was cut from the bulk crystal, with 3 trilayers, of which the lowest is held. Water was partly split on it, at places that were sought with the learned potential PET-MAD and ranked in r²SCAN+rVV10. Its back has the same ending, which is held too. Here its cell has 84 O, 36 Hf, 41 H, Sn, 6 C and 3 N in all, on 1.31 nm², which makes 0.76 of the added species per nm².", "definition": "A binding energy is the energy that takes one electron out of that atom's core shell, with the other electrons relaxed and the nuclei held, as in the main line of an X-ray photoelectron spectrum (XPS). It counts from the clean face's vacuum level, with the substrate's own lines held where they are on the clean face, as spectra are aligned in practice. A measured spectrum counts from the sample's Fermi level, and so lies several eV lower, so it's the distances between the lines here, the substrate's included, that compare with one. A shift is this line less the other, so that a positive one is a higher binding energy. Its initial-state part is the change in the depth of the shell's Kohn–Sham level without a hole, and its final-state part is the rest, which is negative where the hole is better screened. Satellites, multiplets and vibrations are left out.", "method": "Plane-wave PAW DFT in VASP 6.6.1, in r²SCAN, HSE06 and PBEsol, all on that one structure, with a cutoff of 450 eV, real-space projectors, Gaussian smearing of 0.05 eV, the Γ point, and the Coulomb kernel cut off across the vacuum. The PAW files are O, Hf_sv_GW, H, Sn_d, C and N_GW. Each energy is the difference of two self-consistent total energies, with and without the hole (ΔSCF). The hole is spherical and has no spin, and the rest of the core is frozen. The runs have no spin. The electron leaves the slab. Our own classical correction turns the thin slab, with a hole in every cell, into a thick solid with one hole. It treats the hole as a charge in a layered dielectric (after Komsa and Pasquarello, Phys. Rev. Lett. 110, 095505, 2013), whose permittivity is the slab's own answer to a field in r²SCAN. With a hole the bands' fillings are held, with few or no empty bands, so VASP's warnings of too few bands and of their order are expected. The energy is minimised until a step gains under 3 meV, or for at most 16 steps (twice, if those still gain over 30), in PBEsol from the ground state's orbitals, and then in each other functional from the last one's. That aims at the state which grows out of the ground state, though where the hole pulls an empty level down, electrons can drift into it. Charges are Bader's, from critic2, and count the hole's own. They're only a rough guide to a shift, since a hole makes its atom's basin swell, and the border between two atoms of one element moves easily. So a species' gain of Bader electrons overstates what the hole draws from the slab, most of all where its atom is bonded to the surface. A bond here is a distance within about 0.4 Å of the sum of two covalent radii.", "scale": "The calculation gives only differences, so each functional is made to match one measured line of each element, which no shift depends on: Sn 3d5/2 at 484.9 eV from the Fermi level in white tin (as given by the X-Ray Data Booklet), with HSE06 made to match r²SCAN on SnMe4 gas instead; N 1s at 405.52 eV in NH3 gas (as given by Jana and Herbert, 2023); C 1s at 290.84 eV in CH4 gas (as given by Wang and Chong, 2025); O 1s at 539.9 eV in H2O gas (as given by Ozaki et al., 2016); Hf 4f7/2 at 14.2 eV from the Fermi level in hafnium (as given by the X-Ray Data Booklet), with HSE06 made to match r²SCAN on HfCl4 gas instead. ", "known_errors": "Our lab check was on OH, water and small molecules on oxides, half of them on TiO₂. r²SCAN missed 14 measured shifts between two lines of one element in one sample by 0.30 eV on average, or 11% of their mean size (HSE06 by 0.31 eV and PBEsol by 0.29 eV), and by 1.1 at most, and had the right sign in 14 of the 14 of 0.2 eV or more. It missed 4 distances between lines of unlike elements by 0.34 eV on average, or 0.16% (HSE06 by 0.26 eV and PBEsol by 0.53 eV), and by 0.5 at most. That met our own marks. It had no case like this one, with such a species on this sort of substrate, so these values' errors may be larger. A transition metal's own line in a compound is less sure: r²SCAN missed 6 measured shifts of Ti, Cr, Fe and Co between gases by 0.45 eV on average, or 18% (HSE06 by 0.30 eV). The scale of Sn and Hf is set in a metallic crystal, and carries over to other materials less well. On such scales r²SCAN's binding energies of gases were off from measurements by -0.1 to +0.1 eV for Sn, -1.2 to -0.3 eV for Ti, -1.1 to -0.3 eV for Cr, +0.3 to +0.4 eV for Fe and +0.2 to +0.9 eV for Co (at most 0.3%), and no other element was tested. A distance between such a line and another element's has that error too, and shifts between like compounds should be surer. On the molecules by which we chose the PAW files, r²SCAN's shifts differed on average from those of all-electron PySCF, whose whole core relaxes, by 0.03 eV for Sn (1%; 5 molecules; 0.17 eV in the final-state part alone), 0.04 eV for N (1%; 8 molecules; 0.02 eV in the final-state part alone), 0.05 eV for C (1%; 10 molecules; 0.03 eV in the final-state part alone), 0.03 eV for O (2%; 8 molecules; 0.05 eV in the final-state part alone) and 0.04 eV for Hf (2%; 3 molecules; 0.25 eV in the final-state part alone). In tests on a few insulators and semiconductors, a line moved by 0.03 eV on average and 0.16 at most with the holes twice as far apart, at the same coverage (21 holes, in PBEsol); by 0.03 eV on average and 0.10 at most with a thicker slab (9 holes, in PBEsol); by 0.01 eV on average and 0.08 at most with a finer k-mesh (15 holes, in PBEsol); by 0.03 eV on average and 0.13 at most with a cutoff of 600 eV and exact projectors (9 holes, in r²SCAN). Between our thin slabs of one compound, the distance of the substrate's own lines from each other varies by up to about 0.4 eV (0.7 in SrTiO₃). No shift of a surface species from a free molecule was checked against measurements, and such a one also has the error of the face's vacuum level. The lines are for this coverage, and include the field of the species in the other cells. In three PBEsol tests outside metals, a quarter of the coverage moved a line by 0.14 to 0.37 eV, or 14 to 27% of the species' change to the vacuum level. A line also depends on its structure: bonds 0.02 Å shorter moved one molecule's Hf 4f by 0.22 eV.", "substrate": {"about": "Its own lines are of a hole on one atom near the clean slab's middle, which is only 5 Å under its outermost atoms, moved by their initial-state shifts to the mean of that element's atoms there.", "binding_energy_eV": {"Hf 4f7/2": {"r²SCAN": 20.85, "HSE06": 20.83, "PBEsol": 20.5}, "O 1s": {"r²SCAN": 534.74, "HSE06": 534.72, "PBEsol": 534.89}}, "standard_deviation_of_those_atoms'_levels_in_r²SCAN_eV": {"Hf": 0.04, "O": 0.27}, "electronic_permittivity_in_the_slab's_middle_in_r²SCAN": 4.5, "change_of_the_vacuum_level_from_the_clean_face's_in_r²SCAN_eV": -0.12}, "lines": [{"line": "Sn 3d5/2", "atom": "Sn1", "which_is": "Sn in C6H18N3Sn, bonded to 3 N, and to 3 O of the surface", "atoms_like_it_with_itself": 1, "bond_lengths_ang": {"N": [2.07, 2.12, 2.21], "surface O": [2.12, 2.16, 2.29]}, "height_over_the_clean_face's_outermost_heavy_atom_ang": 0.6, "binding_energy_eV": {"r²SCAN": 491.08, "HSE06": 491.21, "PBEsol": 490.83}, "shifts": [{"from": "free Sn(NMe2)4's Sn bonded to 4 N", "eV": {"r²SCAN": -0.4, "HSE06": -0.37, "PBEsol": -0.5}, "initial-state_part_in_r²SCAN_eV": 0.54, "final-state_part_in_r²SCAN_eV": -0.94}], "in_r²SCAN": {"bader_charge_without_and_with_the_hole_e": [2.31, 2.53], "species'_gain_of_bader_electrons_with_the_hole": 0.31, "correction_for_the_hole's_images_already_included_eV": 2.8}}, {"line": "N 1s", "atom": "N2", "which_is": "N in C6H18N3Sn, bonded to 2 C and Sn, and to Hf of the surface", "atoms_like_it_with_itself": 1, "bond_lengths_ang": {"C": [1.47, 1.48], "Sn": [2.21], "surface Hf": [2.43]}, "height_over_the_clean_face's_outermost_heavy_atom_ang": 0.5, "binding_energy_eV": {"r²SCAN": 403.03, "HSE06": 403.11, "PBEsol": 403.17}, "shifts": [{"from": "free Sn(NMe2)4's N bonded to 2 C and Sn", "eV": {"r²SCAN": -0.35, "HSE06": -0.33, "PBEsol": -0.38}, "initial-state_part_in_r²SCAN_eV": 0.83, "final-state_part_in_r²SCAN_eV": -1.18}], "in_r²SCAN": {"bader_charge_without_and_with_the_hole_e": [-1.27, -1.2], "species'_gain_of_bader_electrons_with_the_hole": 0.22, "correction_for_the_hole's_images_already_included_eV": 2.76}}, {"line": "C 1s", "atom": "C3", "which_is": "C in C6H18N3Sn, bonded to 3 H and N", "atoms_like_it_with_itself": 6, "bond_lengths_ang": {"H": [1.09, 1.09, 1.1], "N": [1.44]}, "height_over_the_clean_face's_outermost_heavy_atom_ang": 0.9, "binding_energy_eV": {"r²SCAN": 289.86, "HSE06": 289.88, "PBEsol": 289.8}, "shifts": [{"from": "free Sn(NMe2)4's C bonded to 3 H and N", "eV": {"r²SCAN": -1.11, "HSE06": -1.1, "PBEsol": -1.14}, "initial-state_part_in_r²SCAN_eV": 0.08, "final-state_part_in_r²SCAN_eV": -1.19}], "in_r²SCAN": {"bader_charge_without_and_with_the_hole_e": [0.43, -0.76], "species'_gain_of_bader_electrons_with_the_hole": 0.13, "range_of_the_like_atoms'_initial-state_shifts_from_this_one_eV": [-0.06, 0.23], "correction_for_the_hole's_images_already_included_eV": 2.82}}, {"line": "N 1s", "atom": "N4", "which_is": "N in C6H18N3Sn, bonded to 2 C and Sn", "atoms_like_it_with_itself": 1, "bond_lengths_ang": {"C": [1.45, 1.45], "Sn": [2.07]}, "height_over_the_clean_face's_outermost_heavy_atom_ang": 2.5, "binding_energy_eV": {"r²SCAN": 402.37, "HSE06": 402.43, "PBEsol": 402.52}, "shifts": [{"from": "free Sn(NMe2)4's N bonded to 2 C and Sn", "eV": {"r²SCAN": -1.01, "HSE06": -1.01, "PBEsol": -1.03}, "initial-state_part_in_r²SCAN_eV": -0.25, "final-state_part_in_r²SCAN_eV": -0.76}], "in_r²SCAN": {"bader_charge_without_and_with_the_hole_e": [-1.27, -1.19], "species'_gain_of_bader_electrons_with_the_hole": 0.18, "correction_for_the_hole's_images_already_included_eV": 3.02}}, {"line": "N 1s", "atom": "N5", "which_is": "N in C6H18N3Sn, bonded to 2 C and Sn", "atoms_like_it_with_itself": 1, "bond_lengths_ang": {"C": [1.44, 1.46], "Sn": [2.12]}, "hydrogen_bonds": ["accepted from O, 1.69 Å from the H"], "height_over_the_clean_face's_outermost_heavy_atom_ang": 1.2, "binding_energy_eV": {"r²SCAN": 402.57, "HSE06": 402.64, "PBEsol": 402.73}, "shifts": [{"from": "free Sn(NMe2)4's N bonded to 2 C and Sn", "eV": {"r²SCAN": -0.81, "HSE06": -0.81, "PBEsol": -0.81}, "initial-state_part_in_r²SCAN_eV": 0.19, "final-state_part_in_r²SCAN_eV": -1.0}], "in_r²SCAN": {"bader_charge_without_and_with_the_hole_e": [-1.28, -1.2], "species'_gain_of_bader_electrons_with_the_hole": 0.22, "correction_for_the_hole's_images_already_included_eV": 2.86}}, {"line": "O 1s", "atom": "O6", "which_is": "surface O bonded to H and Hf, and to Sn of the species", "atoms_like_it_with_itself": 2, "bond_lengths_ang": {"H": [0.96], "Hf": [2.14], "species Sn": [2.12]}, "height_over_the_clean_face's_outermost_heavy_atom_ang": -0.1, "binding_energy_eV": {"r²SCAN": 536.37, "HSE06": 536.35, "PBEsol": 536.35}, "shifts": [{"from": "the substrate's own line", "eV": {"r²SCAN": 1.64, "HSE06": 1.63, "PBEsol": 1.46}, "initial-state_part_in_r²SCAN_eV": 0.74, "final-state_part_in_r²SCAN_eV": 0.9}], "in_r²SCAN": {"bader_charge_without_and_with_the_hole_e": [-1.29, null], "range_of_the_like_atoms'_initial-state_shifts_from_this_one_eV": [0.0, 0.07], "correction_for_the_hole's_images_already_included_eV": 2.7}}, {"line": "Hf 4f7/2", "atom": "Hf7", "which_is": "surface Hf bonded to 6 O, and to N of the species", "atoms_like_it_with_itself": 1, "bond_lengths_ang": {"O": [2.05, 2.11, 2.15, 2.17, 2.17, 2.21], "species N": [2.43]}, "height_over_the_clean_face's_outermost_heavy_atom_ang": -1.9, "binding_energy_eV": {"r²SCAN": 20.95, "HSE06": 20.95, "PBEsol": 20.59}, "shifts": [{"from": "the substrate's own line", "eV": {"r²SCAN": 0.1, "HSE06": 0.12, "PBEsol": 0.09}, "initial-state_part_in_r²SCAN_eV": 0.09, "final-state_part_in_r²SCAN_eV": 0.01}], "in_r²SCAN": {"bader_charge_without_and_with_the_hole_e": [2.65, 2.77], "correction_for_the_hole's_images_already_included_eV": 2.53}}, {"line": "O 1s", "atom": "O8", "which_is": "surface O bonded to 3 Hf, and to Sn of the species", "atoms_like_it_with_itself": 1, "bond_lengths_ang": {"Hf": [2.09, 2.17, 2.42], "species Sn": [2.29]}, "height_over_the_clean_face's_outermost_heavy_atom_ang": -1.6, "binding_energy_eV": {"r²SCAN": 534.62, "HSE06": 534.61, "PBEsol": 534.73}, "shifts": [{"from": "the substrate's own line", "eV": {"r²SCAN": -0.12, "HSE06": -0.11, "PBEsol": -0.15}, "initial-state_part_in_r²SCAN_eV": -0.04, "final-state_part_in_r²SCAN_eV": -0.08}], "in_r²SCAN": {"bader_charge_without_and_with_the_hole_e": [-1.33, -0.82], "correction_for_the_hole's_images_already_included_eV": 2.56}}], "agreement_of_the_functionals": {"shifts_whose_sign_they_agree_on": 7, "shifts_whose_sign_they_disagree_on": 0, "other_shifts_within_0.1_eV_of_zero_in_one_or_more": 1, "their_mean_span": "0.06 eV, or 9% of the shifts' mean size"}, "clean_face's_top_atoms'_binding_energies_in_r²SCAN_eV": ["O bonded to 2 H and Hf, 0.0 Å deep: 537.98", "Hf bonded to 6 O, 2.1 Å deep: 21.13", "O bonded to H and Hf, 0.3 Å deep: 535.97", "O bonded to H and 2 Hf, 1.0 Å deep: 536.33", "Hf bonded to 7 O, 2.6 Å deep: 21.05", "O bonded to 3 Hf, 1.7 Å deep: 534.41", "O bonded to 4 Hf, 3.0 Å deep: 535.10", "O bonded to 3 Hf, 2.3 Å deep: 534.28"], "structure": {"about": "In Å, with z along the outward normal. The atoms with lines are numbered, and the rest of the species and the slab's nearest atoms follow.", "cell_ang": [[11.87, 0.0, 0.0], [-4.945, 11.033, 0.0], [0.0, 0.0, 26.0]], "atoms": ["Sn1 0.00 0.00 0.00", "N2 -1.77 -1.32 -0.17", "C3 2.56 -1.74 0.27", "N4 -0.06 0.85 1.88", "N5 1.16 -1.68 0.60", "O6 -1.06 1.70 -0.71", "Hf7 -1.49 -1.79 -2.53", "O8 -0.03 -0.21 -2.28", "C 0.98 -2.12 1.98", "H 0.05 -1.77 2.41", "H 1.79 -1.75 2.62", "H 1.01 -3.22 2.04", "H 2.94 -2.76 0.39", "H 2.72 -1.46 -0.76", "H 3.19 -1.08 0.90", "C -1.74 -2.54 0.66", "C -2.99 -0.60 0.25", "H -2.56 -3.20 0.38", "H -0.82 -3.09 0.55", "H -1.88 -2.30 1.73", "H -3.04 0.39 -0.19", "H -3.03 -0.51 1.34", "H -3.88 -1.16 -0.06", "C -1.02 1.88 2.23", "C 1.24 1.15 2.46", "H -1.99 1.67 1.78", "H -0.71 2.89 1.91", "H -1.15 1.92 3.32", "H 1.98 0.40 2.16", "H 1.19 1.14 3.55", "H 1.62 2.14 2.16", "H -0.65 2.51 -0.37", "H 0.58 -2.53 -0.74", "H 7.85 -3.70 -0.47", "O -0.40 -2.47 -4.12", "H -0.83 -4.71 -0.75", "Hf 1.85 0.41 -2.99", "O -2.45 -3.67 -2.36", "Hf -1.34 1.75 -2.83", "O -2.52 0.09 -2.38", "O 1.77 0.91 -0.85", "O -3.22 -1.75 -3.86", "O 0.19 -2.88 -1.61", "H 2.58 0.72 -0.38", "O 3.85 0.04 -2.33", "O 5.12 -2.01 -0.70", "H 6.99 1.78 -1.22", "H 5.52 -1.13 -0.65", "O 3.05 -3.64 -2.18", "O 0.67 2.22 -3.06", "H 5.90 -2.66 -0.68", "Hf 4.30 -2.05 -2.85", "O 7.06 -3.66 -1.02", "O -1.77 3.75 -2.39", "O 6.48 1.06 -1.63"]}, "run_times": ["the ground state of a slab in VASP, in PBEsol and then r²SCAN and then HSE06, with its answer to a field (171 atoms): 3,933 s on 16 vCPUs (AMD EPYC).", "a core hole of a slab in VASP, in PBEsol and then r²SCAN and then HSE06, 8 runs (171 atoms): 2,679 to 4,072 s each on 16 vCPUs (AMD EPYC, Intel Xeon)."]}